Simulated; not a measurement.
{"material": "amorphous In₁₉Sn₁₁Se₇₀", "nominal_atomic_percent": {"In": 19.0, "Se": 70.0, "Sn": 11.0}, "how_its_cells_were_made": "A learned potential (a NEP) cooled 6 melts of about 99 atoms (starting temperature 1200 K) at 2.1 to 6.3 K/ps, under 0.3 GPa, and another, PET-MAD, annealed them. VASP, in r²SCAN+rVV10 without spin, then relaxed each glass's atoms and volume at 0 K. The melts were cooled under a load, which was chosen to bring six trial glasses near their measured densities. So fast a quench leaves more disorder than a real glass has, and the composition may really crystallise or unmix.", "remarks": ["Some of these results are doubtful; see the notes after them."], "cells": 5, "density": {"method": "The volume that VASP's r²SCAN+rVV10 gave after the learned potential's quench.", "known_error": "It was about 4% under the measured density in 32 chalcogenide glasses and films.", "g_per_cm3": 5.18}, "thermal_conductivity": {"method": "Calculated by the harmonic theory of Allen and Feldman, in r²SCAN+rVV10 without spin, by our plane-wave PAW DFT code. That relaxed each cell's atoms again at its volume, to 0.003 eV/Å, and found its force constants by perturbation theory, at 300 eV and Γ. They were interpolated to 4×4×4 wavevectors, with the long-ranged forces of the Born charges. Those forces are left out in cells 1, 2 and 5, where the filled and empty levels at that k-point, which may be a defect's, lie within 0.5 eV, and the levels there are smeared by 0.05 eV. A mode's diffusivity sums its couplings to the others by the heat flux, and we gave that sum's delta function a Gaussian's standard deviation of 0.37 to 0.41 meV, which is four spacings of the lower half of the modes. The modes have Bose–Einstein statistics, and the structure is frozen at every temperature. Anharmonicity, the long free paths of sound waves, any electrons' heat and a film's interfaces are left out.", "known_error": "It usually reads low, and it failed its check on changes. For about 35 chalcogenide glasses and films at room temperature, it gave a median of about 0.75 of the measured value, and 0.6 to 1.15 for eight in ten. Most bulk selenides read about 0.7, as did Ge₂Sb₂Te₅, the best-measured film, while one laboratory's films and two Te-rich glasses mostly read high. It followed the changes among bulk Ge–Ga–Se glasses, but among like tellurides it did worse than assuming none. Other temperatures are unchecked, and many such glasses soften or crystallise below 600 K.", "numerical_tests": "In tests on about ten chalcogenide cells, another k-point moved the value at 300 K by up to 4%, and the recommended 500 eV by about 1% at most. Leaving out the Born charges' forces lowered it by 2 to 6%. VASP's force constants, with our own sum, gave 7% more in one cell. Twice the atoms moved GeSe₂'s by −1 ± 3%.", "at_300_k_w_per_m_k": 0.175, "its_standard_error_over_the_cells": 0.006, "by_cell_at_300_k_w_per_m_k": {"1": 0.18, "2": 0.183, "3": 0.15, "4": 0.18, "5": 0.181}, "thermal_diffusivity_at_300_k_mm2_per_s": 0.127, "by_temperature_w_per_m_k": {"100 K": 0.156, "150 K": 0.167, "200 K": 0.171, "250 K": 0.174, "300 K": 0.175, "400 K": 0.176, "500 K": 0.177, "600 K": 0.177}}, "minimum_thermal_conductivity": {"method": "Cahill and Pohl's formula, for comparison, with the speeds of sound from Voigt's averages of VASP's r²SCAN+rVV10 elastic constants. For those a learned potential proposed how the ions follow a strain.", "known_error": "It reads high. For about 35 chalcogenides, the value at 300 K was a median 1.3 times the measured one, and 1.1 to 2.1 for eight in ten. Such cells' Young's moduli average about 14% under the measured ones, so the speeds are probably a little low.", "longitudinal_and_transverse_speeds_km_per_s": [2.53, 1.37], "at_300_k_w_per_m_k": 0.31, "at_high_temperature_w_per_m_k": 0.31}, "thermodynamics": {"method": "Our harmonic sums over the same r²SCAN+rVV10 modes of our DFT code, at constant volume.", "known_error": "They weren't checked against measurements. They leave out anharmonicity, expansion, the glass transition and the configurational entropy.", "heat_capacity_j_per_g_k": {"100 K": 0.206, "150 K": 0.239, "200 K": 0.254, "250 K": 0.262, "300 K": 0.266, "400 K": 0.271, "500 K": 0.273, "600 K": 0.274}, "vibrational_entropy_at_300_k_j_per_k_and_mole_of_atoms": 42.9, "zero_point_energy_mev_per_atom": 23.5}, "vibrations": {"method": "Our sums over the same harmonic r²SCAN+rVV10 modes and Allen–Feldman diffusivities of our DFT code, with the cells pooled. A participation ratio is 1 where all atoms share a mode's energy equally.", "known_error": "They weren't checked against measurements. In four cells of various glasses, VASP's wavenumbers agreed within about 5 cm⁻¹ (root mean square). So small a cell describes the lowest band poorly, and overstates a localised mode's participation ratio.", "columns": ["per cent of the modes", "their mean diffusivity in mm²/s", "per cent of the conductivity at 300 K", "their mean participation ratio at Γ", "per cent of the infrared intensity at Γ, by the Born charges of cells 3 and 4"], "by_wavenumber_per_cm": {"0 to 20": [1.9, 0.573, 9.0, 0.32, 0.1], "20 to 40": [8.4, 0.294, 20.2, 0.45, 1.7], "40 to 60": [12.1, 0.211, 20.9, 0.47, 4.0], "60 to 80": [11.8, 0.163, 15.6, 0.45, 4.3], "80 to 100": [9.7, 0.126, 9.8, 0.42, 4.3], "100 to 120": [7.3, 0.091, 5.3, 0.31, 4.3], "120 to 140": [5.9, 0.073, 3.4, 0.24, 9.4], "140 to 160": [7.7, 0.068, 4.1, 0.24, 12.8], "160 to 180": [8.5, 0.066, 4.4, 0.25, 16.9], "180 to 200": [7.9, 0.058, 3.5, 0.24, 13.2], "200 to 220": [6.7, 0.041, 2.1, 0.2, 12.1], "220 to 240": [5.3, 0.035, 1.4, 0.14, 11.3], "240 to 260": [3.5, 0.014, 0.3, 0.07, 4.6], "260 to 280": [2.5, 0.003, 0.0, 0.03, 0.9], "280 to 300": [0.7, 0.0, 0.0, 0.02, 0.1]}}, "notes_on_the_results": {"remarks": ["5 of the 6 melts showed Bragg peaks at first, and ended amorphous only when cooled again, faster.", "1 of the 6 melts ended with crystallites or stacked layers, and is left out."]}, "run_times": ["r²SCAN+rVV10 relaxation, perturbation theory and Allen–Feldman sums in our DFT code, 3 runs (97 to 103 atoms): 890 to 1,128 s each on 16 vCPUs (AMD EPYC).", "r²SCAN+rVV10 relaxation, perturbation theory with a field and Allen–Feldman sums in our DFT code, 2 runs (97 atoms): 808 to 1,160 s each on 16 vCPUs (AMD EPYC)."]}